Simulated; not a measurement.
{"reaction": "InH2(hmds) → InH2 + hmds", "what": "Loss of hmds from (bis(trimethylsilyl)amido)dihydridoindium as a radical, in the gas", "ligands": {"hmds": "bis(trimethylsilyl)amido"}, "about": "Each species is calculated as one uncharged molecule in vacuum, in its lowest form found, whatever its form in a real solid, liquid or vapour. Molecules are chosen to fill series, and some have never been made.", "series": ["Loss of hmds from MH2(hmds) as a radical, in the gas", "Loss of X from InH2X as a radical, in the gas", "Loss of hmds from In(hmds)Z2 as a radical, in the gas"], "method": {"program": "The DFT code, in Gaussian basis sets, with all electrons and scalar relativity (X2C).", "structures": "Shapes, conformers and spins were searched with the learned potential OrbMol-v2. The lowest few of each spin were then relaxed in PBE0-D3(BJ), which also gave the harmonic vibrations. That used x2c-TZVPPall on C and H, and the energies' basis on other atoms.", "energies": "Single points on those structures, each with a search for lower electronic states, in x2c-TZVPPall (quadruple zeta from K on) with added diffuse functions, and with no counterpoise correction. Open shells are unrestricted, and so is a singlet where that lowers it. Each species has the spin that is lowest in ωB97M-V, which is the main method. ωB97M(2) is a double hybrid.", "CCSD(T)": "On restricted Hartree–Fock orbitals, in x2c-TZVPPall, plus MP2's change on going to x2c-QZVPPall with added diffuse functions. Hf to Hg instead have cc-pwCVTZ-PP and cc-pwCVQZ-PP, with core potentials. The valence is correlated, with any shells just under it, and the rest is frozen. It isn't extrapolated to a complete basis.", "thermal_terms": "An ideal gas at 1 bar, of rigid rotors with PBE0-D3(BJ)'s unscaled harmonic vibrations. The entropy of modes under about 100 cm⁻¹ is damped by Grimme's formula. Only one conformer counts, so entropies and free energies of floppy molecules are rough. All the methods share these terms, and the spin–orbit shift.", "charges_and_bond_orders": "Intrinsic charges and spin populations come from the DFT code's own form of intrinsic atomic orbitals, and bond orders are Wiberg–Mayer indices in similar orbitals.", "spin_orbit_coupling": "Its shift is that of self-consistent two-component PBE0, in a triple-zeta basis with spin–orbit core potentials on heavy atoms. A light degenerate radical has its first-order lowering instead, and a free F, Cl or Br atom has its hydride's shift plus that lowering (an atom's from the DFT code's built-in PBE atom)."}, "check_against_measurements": "This reaction counts as unchecked, as the check had too few cases like it. On 36 measured main-group bond enthalpies (nearly all to H, halogens or alkyls, and none of them to Ga or In), ωB97M-V is off by a mean of 10 kJ/mol (3.1%), and passes the marks that were set beforehand.", "check_of_the_search": "Of 139 random reactions that were searched again, with 2.5 times the effort and other random starts, 0 of 263 species and 2 of 32 saddles came out over 4 kJ/mol lower. The largest fall in a barrier was 41 kJ/mol (13%). The reaction enthalpies moved by a mean of 0.1 kJ/mol (0.04%). That leaves out 1 whose repeat hadn't ended.", "products_less_reactants": {"enthalpy_at_298_K_kJ_per_mol": {"ωB97M-V": 346.0, "PBE0-D3(BJ)": 329.8, "r²SCAN-D4": 317.3, "ωB97M(2)": 354.1, "CCSD(T)": 354.7}, "agreement": "The 5 values agree on its sign. They span 37 kJ/mol, or 11% of ωB97M-V's.", "its_parts_kJ_per_mol": {"ωB97M-V electronic energy": 357.9, "spin–orbit shift": -0.3, "PBE0-D3(BJ) zero-point energy": -15.3, "heating to 298 K": 3.7}, "PBE0-D3(BJ)_entropy_at_298_K_J_per_mol_K": 185, "ωB97M-V_Gibbs_energy_at_1_bar_kJ_per_mol": {"298 K": 291, "500 K": 253, "700 K": 217}, "D3(BJ)_dispersion's_part_of_PBE0's_value_kJ_per_mol": 19.7}, "the_broken_bond_in_PBE0-D3(BJ)": {"ligand": "hmds", "distances_Å": {"In–N": 2.057}, "bond_order": 0.85, "relaxed_force_constant_N_per_m": 241, "ligand's_intrinsic_charge_e": -0.39, "ligand's_Bader_charge_e": -0.57, "electronic_energy_to_part_the_unrelaxed_fragments_kJ_per_mol": 353, "their_relaxation_afterwards_kJ_per_mol": {"the rest": -2, "the ligand": -10}}, "ceilings_on_the_rate": {"method": "A rough ceiling, as no path was searched: the equilibrium constant, times the rate at which the two products would rejoin if every collision of hard spheres 5 Å across did so, and at most kT/h. A barrier to rejoining, a change of spin or the need to line up makes the real rate lower, perhaps by powers of ten. It's the forward rate alone, in the high-pressure limit, so a small molecule at a reactor's pressure can be far slower, and a surface far faster. The rates aren't checked against measurements, and an error of 10 kJ/mol changes one 8-fold at 300 °C. The methods share their entropies, whose error can be tenfold too, and isn't in the spread.", "200 °C": {"log10_of_the_rate_per_s": {"ωB97M-V": -18.9, "PBE0-D3(BJ)": -17.1, "r²SCAN-D4": -15.7, "ωB97M(2)": -19.7, "CCSD(T)": -19.8}, "spread_across_methods_in_powers_of_ten": 4.1, "in_ωB97M-V": {"set_by": "the products' parting", "ΔH_kJ_per_mol": 345, "log10_of_the_prefactor_of_exp(−ΔH/RT)_per_s": 19.2}}, "300 °C": {"log10_of_the_rate_per_s": {"ωB97M-V": -12.2, "PBE0-D3(BJ)": -10.8, "r²SCAN-D4": -9.6, "ωB97M(2)": -13.0, "CCSD(T)": -13.0}, "spread_across_methods_in_powers_of_ten": 3.4, "in_ωB97M-V": {"set_by": "the products' parting", "ΔH_kJ_per_mol": 344, "log10_of_the_prefactor_of_exp(−ΔH/RT)_per_s": 19.1}}, "400 °C": {"log10_of_the_rate_per_s": {"ωB97M-V": -7.6, "PBE0-D3(BJ)": -6.3, "r²SCAN-D4": -5.4, "ωB97M(2)": -8.2, "CCSD(T)": -8.3}, "spread_across_methods_in_powers_of_ten": 2.9, "in_ωB97M-V": {"set_by": "the products' parting", "ΔH_kJ_per_mol": 342, "log10_of_the_prefactor_of_exp(−ΔH/RT)_per_s": 19.0}}}, "species": [{"species": "InH2(hmds)", "name": "(bis(trimethylsilyl)amido)dihydridoindium", "formula": "C6H20InNSi2", "spin": "singlet", "starts_relaxed": {"by the learned potential": 32, "by DFT, until clearly higher": 2}, "in_PBE0-D3(BJ)": {"bonds_to_the_centre": [{"ligand": "H", "count": 2, "distances_Å": {"In–H": 1.717}, "bond_order": 0.92, "relaxed_force_constant_N_per_m": 192, "ligand's_intrinsic_charge_e": -0.17}, {"ligand": "hmds", "count": 1, "distances_Å": {"In–N": 2.057}, "bond_order": 0.85, "relaxed_force_constant_N_per_m": 241, "ligand's_intrinsic_charge_e": -0.39}], "angles_degrees": {"H–In–H": [127], "H–In–N": [117]}, "centre's_charge_e": {"intrinsic": 0.73, "Bader": 1.27}, "dipole_moment_D": 0.37, "highest_filled_level_eV": -6.75, "orbital_gap_eV": 5.33, "zero_point_energy_kJ_per_mol": 631.1, "entropy_at_298_K_J_per_mol_K": 579, "strongest_harmonic_infrared_bands_[cm⁻¹,km/mol]": [[582, 271], [899, 354], [980, 574], [1270, 157], [1831, 340]], "atoms_Å": "In 0.000 0.000 0.000; H -1.486 0.154 -0.845; H 0.323 0.488 1.614; C 2.055 -2.274 1.524; Si 2.761 -1.726 -0.129; C 3.292 -3.288 -1.024; C 4.269 -0.666 0.208; N 1.559 -0.859 -1.030; Si 1.607 -0.674 -2.754; C 0.579 0.811 -3.272; C 3.354 -0.347 -3.357; C 0.925 -2.184 -3.630; H 1.816 -1.435 2.181; H 1.151 -2.877 1.395; H 2.787 -2.897 2.044; H 3.730 -3.093 -2.004; H 2.442 -3.961 -1.165; H 4.040 -3.817 -0.428; H 5.006 -1.206 0.807; H 3.988 0.237 0.755; H 4.753 -0.355 -0.720; H -0.486 0.678 -3.073; H 0.692 0.974 -4.348; H 0.910 1.725 -2.772; H 3.352 -0.225 -4.443; H 4.048 -1.155 -3.119; H 3.749 0.573 -2.919; H 1.515 -3.075 -3.406; H 0.924 -2.046 -4.714; H -0.103 -2.378 -3.316"}}, {"species": "InH2", "name": "indium dihydride", "formula": "H2In", "spin": "doublet", "⟨S²⟩_in_ωB97M-V": 0.753, "starts_relaxed": {"by the learned potential": 8, "by DFT, until clearly higher": 3}, "in_PBE0-D3(BJ)": {"bonds_to_the_centre": [{"ligand": "H", "count": 2, "distances_Å": {"In–H": 1.758}, "bond_order": 0.94, "relaxed_force_constant_N_per_m": 160, "ligand's_intrinsic_charge_e": -0.17}], "angles_degrees": {"H–In–H": [121]}, "centre's_charge_e": {"intrinsic": 0.35, "Bader": 0.72}, "centre's_intrinsic_spin_population": 0.8, "dipole_moment_D": 0.42, "highest_filled_level_eV": -5.42, "orbital_gap_eV": 2.86, "zero_point_energy_kJ_per_mol": 23.4, "entropy_at_298_K_J_per_mol_K": 234, "strongest_harmonic_infrared_bands_[cm⁻¹,km/mol]": [[605, 144], [1625, 130], [1686, 473]], "atoms_Å": "In 0.000 0.000 0.000; H 0.752 0.451 -1.524; H 0.871 -0.969 1.181"}}, {"species": "hmds", "name": "bis(trimethylsilyl)aminyl radical", "formula": "C6H18NSi2", "smiles": "C[Si](C)(C)[N][Si](C)(C)C", "spin": "doublet", "⟨S²⟩_in_ωB97M-V": 0.754}], "run_times": ["search over shapes, conformers and spins, with the learned potential OrbMol-v2, 3 runs (3 to 30 atoms): 9 to 260 s each on 4 vCPUs (AMD EPYC, Intel Xeon).", "PBE0-D3(BJ) relaxations and vibrations, in the DFT code (30 atoms): 542 s on 16 vCPUs (AMD EPYC).", "single points in four functionals, with PBE0's charges and bond orders, in the DFT code (30 atoms): 224 s on 16 vCPUs (AMD EPYC).", "PBE0-D3(BJ) relaxations and vibrations, in the DFT code (3 atoms): 54 s on 4 vCPUs (AMD EPYC).", "single points in four functionals, with PBE0's charges and bond orders, in the DFT code (3 atoms): 19 s on 4 vCPUs (AMD EPYC).", "PBE0-D3(BJ) relaxations and vibrations, in the DFT code (27 atoms): 251 s on 8 vCPUs (AMD EPYC).", "single points in four functionals, with PBE0's charges and bond orders, in the DFT code (27 atoms): 218 s on 8 vCPUs (AMD EPYC).", "PBE0 single points without and with spin–orbit coupling, in the DFT code, 2 runs (27 to 30 atoms): 48 to 136 s each on 8 vCPUs (AMD EPYC).", "CCSD(T) in a triple-zeta basis, and MP2 in a quadruple-zeta one, in the DFT code, 2 runs (27 to 30 atoms): 43 to 80 s each on one H200.", "PBE0 single points without and with spin–orbit coupling, in the DFT code (3 atoms): 9 s on 4 vCPUs (AMD EPYC).", "CCSD(T) in a triple-zeta basis, and MP2 in a quadruple-zeta one, in the DFT code (3 atoms): 17 s on 4 vCPUs (AMD EPYC).", "PBE0-D3(BJ) single points of the two unrelaxed fragments, in the DFT code (27 atoms): 26 s on 8 vCPUs (AMD EPYC)."]}